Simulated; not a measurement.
{"title": "A matched pair for the selective deposition of HfO₂: HfCp₂Me₂, with no inhibitor, on Pt(111) and on SiO₂", "precursor": "HfCp₂Me₂ [bis(cyclopentadienyl)dimethylhafnium]", "series": ["Selective deposition: HfCp₂Me₂ [bis(cyclopentadienyl)dimethylhafnium], with no inhibitor, on two surfaces. The first is each member in turn, and the second is amorphous SiO₂ with 4.1 OH per nm²", "Selective deposition: each precursor, with no inhibitor, on two surfaces. The first is bare Pt(111), and the second is amorphous SiO₂ with 4.1 OH per nm²"], "method": "Plane-wave PAW DFT, on periodic slabs. Learned potentials quenched any glass and proposed the poses and paths, and r²SCAN+rVV10 refined the lowest, so it gives the structures, bond lengths and charges. The other functionals' energies are single points on those structures, with hybrids only where the slab has a gap. A lower pose or path may exist, and only a few sorts of first reaction were searched.", "known_errors": "Such calculations failed our test of whether they predict a measured selectivity. A kinetic rule, which we fixed beforehand, turned their energies into a call of growth on one surface, on the other, or with no selectivity. It was right for 22 of 50 published cases (44%), where always saying “no selectivity” is right for 25. Of the 25 selective cases it got 6 and had 3 backwards, and it called 9 of the other 25 selective. Where all the functionals agreed it was right for 19 of 38. On 24 further cases it got 11, as does that same guess. This tests the slabs, the energies and that rule together, and says nothing of any one energy's accuracy. The simpler comparisons of rates that are given here weren't tested themselves, and neither they nor the methods' agreement should be read as a forecast of whether or where a film grows. Each surface is one small, ideal patch, which is taken to stay as it is. A rate is that of the most reactive site that was found, however scarce, so a face with few such sites can seem as reactive as one with many. Steps, grain boundaries, dirt, later reactions, the precursor's decomposition in the gas and the growth of nuclei are left out, so a ratio of first steps' rates isn't a film's selectivity. This method's transition states missed our check against measurements: r²SCAN+rVV10 put 18 of 19, mostly of small molecules on silicon and metals, lower against the gas than experiments do, and was off by 0.38 eV on average (76% of their mean size, or 3.7 decades in a rate at 250 °C), and rev-vdW-DF2 by 0.30 eV (59%). A second check judged r²SCAN+rVV10's mean errors by pass marks that we fixed beforehand. Its measurements are mostly of small molecules, and its desorptions mostly of weakly bound ones, near 200 K. The 55 free-energy barriers to desorption from metals were 22% off, mostly too high, which passes, but is no better than guessing one value for all (rev-vdW-DF2 was 30% off, mostly too low, and misses). Without Au and Ag r²SCAN+rVV10's error is 32%, which would miss. The 31 on bare oxides and graphite were 18% off, which passes (rev-vdW-DF2 was 29% off, and misses). The 20 prefactors of desorption were 1.5 decades off, mostly too high, which only just passes, but is no better than guessing one value for all. The 16 free-energy barriers to a first reaction on metals were 26% off, mostly too low, which misses (rev-vdW-DF2 was 26% off, mostly too low, and misses). The 14 free-energy barriers to a layer's decomposition on metals were 51% off, mostly too high, which misses, and is no better than guessing one value for all (rev-vdW-DF2 was 50% off, and misses). The worst was four times too high, in a perfect layer that left its fragments no free site, and 3 more layers gave no value. The 10 chances that a precursor reacts at a collision were 4.2 decades off, too high in 8, which misses, and is no better than guessing one value for all (rev-vdW-DF2 was 4.0 decades off, too high in 8, and misses). About half of those references are our estimates from the dose that saturates a face, whereas the calculation is for its best site. The 12 chances that H₂ or CH₄ reacts at a collision with a metal were 1.6 decades off, too high in 12, which passes (rev-vdW-DF2 was 1.0 decades off, too high in 10, and passes). The 43 full layers' densities were 27% off, which misses. On metals the outcome was right for 42 of 43 molecules that react on heating, and 18 of 27 that leave whole, which misses. Another 5 of its slowest cases hadn't ended. No rate was checked for a precursor of Mo, Ru or Hf, on a native oxide, or for any precursor on a layer. The SiO₂ slab isn't in its lowest form. The values here count from the slab as it was prepared, unless they say otherwise.", "definitions": "Energies are electronic ones, in eV, with no zero-point term. A binding energy, a top and a reaction energy count from the surface and the molecule apart, and are negative where they lie lower. A reaction's top is its highest saddle, or what stands in for one, and its products may lie higher still. Its barrier is that top above the whole molecule's bound state, as it's given. No barrier was searched between that state and the gas or a path's start, so the desorption barrier is taken as the binding's size. A reaction's values are those of the site where its path was followed, and its product may lie lower at another. A table of the fastest reaction's rates takes each method's own fastest at each temperature. A star marks what is bound to the surface, and ·H a molecule or ligand that has taken up a hydrogen.", "rates": {"about": "Rates are by transition-state theory, from each named method's energies on r²SCAN+rVV10's structures, with a value for each temperature. The spread is the range of the methods' logarithms. rev-vdW-DF2 and optB88-vdW are close kin, so their agreement shows little. Gases are ideal, with their translation, rigid rotation, symmetry number and spin. Calculated vibrations are r²SCAN+rVV10's harmonic ones, of the whole molecule and of the surface's light atoms that it engages. A small imaginary one counts as real, and any under 50 cm⁻¹ is raised to that. Estimated vibrations come from a rule of ours, which turns a gas's rigid motions into soft vibrations and is fitted to calculated ones, so their prefactors are only typical ones. On 919 calculated states, most of them outside that fit, it misses the free energy's thermal part by 12% on average (about 13-fold in a rate at 280 °C), and by far more with bulky ligands, so it's shifted to match a like calculated state where there is one. Every site is taken to cover 0.2 nm², to match the calculated one, to ignore its neighbours and to trap each molecule that strikes it while it's empty. Desorption follows from that by detailed balance. “At once” marks a constant over kT/h, about 10¹³ s⁻¹, where this theory fails and no spread is given. A reaction's rate is how fast an unreacted site is converted for good, if that were its only reaction. A product can fall back until its by-product leaves, or until a further step uses it up, which is assumed to take a second. Only the time that a site spends unreacted is counted, so a rate can exceed that step's. An H atom that splits off an arriving molecule on a metal is assumed not to return. The rate includes the wait for a molecule, so it can't exceed the collisions, and methods that all reach that limit may still differ on the barrier. Tunnelling, other conformers and a weakly bound molecule's free gliding are left out, so the spread isn't the whole error. These are single steps on an ideal face, and not rates of growth.", "celsius": [150, 250, 350], "pressures_Pa": {"precursor": 10}}, "surfaces": {"Pt(111)": {"is": "bare Pt(111)", "work_function_eV": {"r²SCAN+rVV10": 5.82}}, "SiO₂": {"is": "amorphous SiO₂ with 4.1 OH per nm²", "note": "This is one patch of 1.5 nm² of one glass, whose sites differ from each other and from other patches'. It has strained small rings, and hollows about 5 Å deep.", "slab's_band_edges_from_the_vacuum_eV": {"r²SCAN+rVV10": {"highest_filled": -8.15, "lowest_empty": -1.93}, "HSE06-D3(BJ)": {"highest_filled": -9.09, "lowest_empty": -1.75}}}}, "precursor_on_the_clean_surfaces": {"Pt(111)": {"cell": "1.07 nm², 64 atoms before the gas, 3×3 k-points and 570 eV", "doubts": ["Some of these results are doubtful; see the notes after them."], "whole_molecule": {"held_by": "2 bonds between its Hf and the face's Pt and 2 bonds between its C and the face's Pt", "shortest_distances_Å": {"its Hf to the face's Pt": 2.84, "its C to the face's Pt": 2.09}, "its_most_stretched_bond": "Hf–C, by 18%", "bader_charge_of_the_bound_molecule_e": 0.8, "binding_energy_eV": {"r²SCAN+rVV10": -2.18, "rev-vdW-DF2": -1.64, "optB88-vdW": -1.69, "spread": "0.54 eV (25%)"}, "vibrations": "calculated", "desorption": {"log10_prefactor_per_second_at_250_C": 19.7, "log10_rate_constant_per_second": {"r²SCAN+rVV10": [-4.8, -0.1, 3.0], "rev-vdW-DF2": [1.6, 5.1, 7.4], "optB88-vdW": [1.1, 4.6, 7.0], "spread": [6.4, 5.2, 4.4]}}}, "fastest_reaction_by_r²SCAN+rVV10_at_250_C": {"equation": "HfCp₂Me₂ → C₁₂H₁₅Hf* + H*, by C–H scission", "sort": "scission of one of its C–H bonds", "lengths_at_its_top_Å": {"C–H, parting": 1.45}, "bader_charge_of_the_gas's_atoms_at_its_end_e": 0.56, "barrier_eV": {"r²SCAN+rVV10": 0.22, "rev-vdW-DF2": 0.29, "optB88-vdW": 0.43, "spread": "0.21 eV (95%)"}, "top_eV": {"r²SCAN+rVV10": -1.96, "rev-vdW-DF2": -1.35, "optB88-vdW": -1.26, "spread": "0.70 eV (36%)"}, "vibrations": "calculated and estimated", "log10_prefactor_per_second_at_250_C": 12.8}, "log10_rate_of_the_fastest_reaction_per_site_per_second": {"r²SCAN+rVV10": [4.1, 4.1, 4.1], "rev-vdW-DF2": [4.1, 4.1, 4.1], "optB88-vdW": [4.1, 4.1, 4.1], "spread": [0.0, 0.0, 0.0]}, "other_reactions": [{"equation": "HfCp₂Me₂ → Hf(C₅H₅)Me₂* + C₅H₅*", "doubts": ["Some of these results are doubtful; see the notes after them."], "r²SCAN+rVV10": {"top_eV": -2.1}, "notes_on_the_results": {"doubts": ["One of its bonds parts where no saddle was located, so its saddle is that of another stage."]}}, {"equation": "HfCp₂Me₂ → Hf(C₅H₅)₂Me* + Me*", "doubts": ["Some of these results are doubtful; see the notes after them."], "r²SCAN+rVV10": {"top_eV": -1.96}, "notes_on_the_results": {"doubts": ["Another proposed path, which might be lower, came to nothing in DFT."]}}], "notes_on_the_results": {"doubts": ["The lowest pose, at -2.47 eV in r²SCAN+rVV10, has one of the molecule's own bonds open. It isn't taken as the bound molecule, as a reaction's path opens such a bond on its way. That can be easy, and a molecule that settles in that pose is held more firmly, and may face higher barriers, than is given.", "The program warned of the electronic state or energy of the bound molecule (unconfirmed nonmagnetic state)."]}}, "SiO₂": {"cell": "1.45 nm², 101 atoms before the gas, 1×1 k-points and 540 eV", "whole_molecule": {"held_by": "no bond or hydrogen bond, going by distances", "shortest_distances_Å": {"its C to the face's H": 2.1}, "bader_charge_of_the_bound_molecule_e": 0.06, "binding_energy_eV": {"r²SCAN+rVV10": -1.2, "rev-vdW-DF2": -1.09, "optB88-vdW": -1.44, "HSE06-D3(BJ)": -1.35, "ωB97M-V": -1.3, "spread": "0.35 eV (29%)"}, "vibrations": "calculated", "desorption": {"log10_prefactor_per_second_at_250_C": 18.1, "log10_rate_constant_per_second": {"r²SCAN+rVV10": [5.3, 7.8, 9.4], "rev-vdW-DF2": [6.6, 8.9, 10.3], "optB88-vdW": [2.4, 5.5, 7.5], "HSE06-D3(BJ)": [3.4, 6.3, 8.2], "ωB97M-V": [4.1, 6.8, 8.6], "spread": [4.2, 3.4, 2.8]}}}, "fastest_reaction_by_r²SCAN+rVV10_at_250_C": {"equation": "O–H* + HfCp₂Me₂ → O–Hf(C₅H₅)₂Me* + CH₄", "doubts": ["Some of these results are doubtful; see the notes after them."], "sort": "exchange of its Me with the face's O–H", "lengths_at_its_top_Å": {"O–H, parting": 1.31, "Hf–C, parting": 2.43, "H–C, forming": 1.32, "Hf–O, forming": 3.58}, "barrier_eV": {"r²SCAN+rVV10": 0.46, "rev-vdW-DF2": 0.36, "optB88-vdW": 0.38, "HSE06-D3(BJ)": 0.51, "ωB97M-V": 0.64, "spread": "0.28 eV (61%)"}, "top_eV": {"r²SCAN+rVV10": -0.74, "rev-vdW-DF2": -0.72, "optB88-vdW": -1.05, "HSE06-D3(BJ)": -0.84, "ωB97M-V": -0.66, "spread": "0.39 eV (53%)"}, "reaction_energy_with_the_by_product_in_the_gas_eV": {"r²SCAN+rVV10": -2.51, "rev-vdW-DF2": -2.42, "optB88-vdW": -2.74, "HSE06-D3(BJ)": -2.58, "ωB97M-V": -2.59, "spread": "0.32 eV (13%)"}, "desorption_barrier_of_the_by_product_eV": {"r²SCAN+rVV10": 0.16, "rev-vdW-DF2": 0.15, "optB88-vdW": 0.22, "HSE06-D3(BJ)": 0.18, "ωB97M-V": 0.18, "spread": "0.07 eV (44%)"}, "vibrations": "calculated", "log10_prefactor_per_second_at_250_C": 12.4, "notes_on_the_results": {"doubts": ["Another proposed path, which might be lower, came to nothing in DFT."]}}, "log10_rate_of_the_fastest_reaction_per_site_per_second": {"r²SCAN+rVV10": [4.1, 4.1, 3.7], "rev-vdW-DF2": [4.1, 4.0, 3.7], "optB88-vdW": [4.1, 4.1, 4.1], "HSE06-D3(BJ)": [4.1, 4.1, 4.0], "ωB97M-V": [4.1, 3.9, 3.3], "spread": [0.0, 0.2, 0.8]}, "other_reactions": [{"equation": "O–H* + HfCp₂Me₂ → O–Hf(C₅H₅)Me₂* + CpH", "doubts": ["Some of these results are doubtful; see the notes after them."], "r²SCAN+rVV10": {"top_eV": 0.36, "reaction_energy_with_the_by_product_in_the_gas_eV": -0.49}, "notes_on_the_results": {"doubts": ["Its saddle is very loose, or another motion's."]}}]}}, "comparison": {"about": "These are calculated steps on ideal slabs, and no forecast of whether or where a film grows, even where the methods agree. A rule that we built on such steps called 22 of 50 published cases of selective deposition rightly (44%), where always saying “no selectivity” gets 25. What follows comes from the same states as the rates above. The precursor's uptake is how often an empty site gains it for at least a second. Where the bound molecule stays that long, every collision is assumed to count, less any that a calculated saddle before that state turns back. Otherwise it's the collisions times the chance of its likeliest reaction that leaves its central atom there. It has a range where a product can fall back or carry that atom off, or where the whole molecule, if it ignored its neighbours, would fill most sites but leaves within a second, as the further step that uses that state up takes a second or no time. Where r²SCAN+rVV10 has a by-product leave within that second, its calculated exit is the further step, and gives no range.", "log10_of_the_precursor's_uptake_on_Pt(111)_over_that_on_SiO₂": {"r²SCAN+rVV10": [0.0, 0.0, 0.3], "rev-vdW-DF2": [0.0, 0.1, 0.4], "optB88-vdW": [0.0, 0.0, 0.0], "spread": [0.0, 0.1, 0.4]}, "at_250_C": "By r²SCAN+rVV10, on Pt(111) the precursor binds by 2.2 eV and stays, and is assumed to be taken up at every collision, which is an upper limit, as any barrier on its way in is left out. On SiO₂ the precursor is taken up by reacting (O–H* + HfCp₂Me₂ → O–Hf(C₅H₅)₂Me* + CH₄), at about 10^4 s⁻¹. Its calculated uptake is within tenfold on the two by all 3 methods. It's over 1 s⁻¹ on both by all 3 methods."}, "run_times": {"about": "Measured hours of all the calculations that this pair draws on, most of which other records share. A card is a GPU.", "programs": ["dft", "dft", "PET-MAD-S 1.6.0", "simple-dftd3 1.7"], "r²SCAN+rVV10": {"core_hours": 1098.51, "card_hours": 0.28}, "rev-vdW-DF2": {"core_hours": 39.7}, "optB88-vdW": {"core_hours": 31.28}, "HSE06-D3(BJ)": {"core_hours": 0.16, "card_hours": 0.07}, "ωB97M-V": {"core_hours": 0.46, "card_hours": 0.15}, "searches, and other runs": {"core_hours": 167.28, "card_hours": 0.07}}}